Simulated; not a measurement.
{"formula": "C16H22N2", "space_group": "P-1", "property": "spin–orbit splittings at the band edges", "method": {"name": "r²SCAN with spin–orbit coupling", "program": "dft", "known_error": "In our tests on 11 semiconductors with no atom heavier than tellurium, r²SCAN's split-off energies were typically 5% under the measured ones (in Carrier and Wei, arXiv:cond-mat/0403409), while its gaps are usually too narrow, and its spin splittings have had only one test against measurement (Sakano et al., arXiv:1205.3005)."}, "notes": ["The bands, and so the gap, were made self-consistent with spin–orbit coupling, with no atom moved.", "The crystal has an inversion, which with time reversal keeps every level twofold, so no band's spins are split.", "Coordinates of k are in the reciprocal axes of the conventional cell.", "The remaining notes are on the crystal's structure and ground state.", "In a crystal of molecules, the gap in r²SCAN+rVV10 was typically 35 to 45% narrower than by G₀W₀ in our tests."], "values": {"r²SCAN_gap_without_the_coupling_eV": 3.45, "r²SCAN_gap_with_the_coupling_eV": 3.45, "valence_top_at": "zone-boundary point k = (0.5, 0, 0.5)", "conduction_bottom_at": "zone-boundary point k = (0, 0.5, 0)", "valence_spin_splitting_meV": 0, "valence_spin_splitting_coefficient_α_eV_Å": 0, "conduction_spin_splitting_meV": 0, "conduction_spin_splitting_coefficient_α_eV_Å": 0}, "structure": {"cell": {"a": 7.819, "b": 8.738, "c": 10.402, "alpha": 68.63, "beta": 75.64, "gamma": 80.46}, "sites": [["C", "2i", 0.0437, 0.2941, 0.3533], ["C", "2i", 0.0495, 0.7755, 0.8088], ["C", "2i", 0.0804, 0.31, 0.2078], ["C", "2i", 0.0749, 0.8071, 0.9345], ["C", "2i", 0.1473, 0.359, 0.4087], ["C", "2i", 0.1559, 0.8369, 0.6771], ["C", "2i", 0.2247, 0.3962, 0.1177], ["C", "2i", 0.2539, 0.8776, 0.9019], ["C", "2i", 0.2914, 0.4411, 0.3172], ["C", "2i", 0.2716, 0.3963, 0.7297], ["C", "2i", 0.2846, 0.0155, 0.7575], ["C", "2i", 0.304, 0.9414, 0.6412], ["C", "2i", 0.3292, 0.4598, 0.1732], ["C", "2i", 0.385, 0.2473, 0.8054], ["C", "2i", 0.3959, 0.9901, 0.2266], ["C", "2i", 0.4394, 0.1185, 0.7315], ["H", "2i", 0.0317, 0.1048, 0.0362], ["H", "2i", 0.0671, 0.6943, 0.0268], ["H", "2i", 0.1167, 0.3461, 0.5195], ["H", "2i", 0.1308, 0.9766, 0.2531], ["H", "2i", 0.1576, 0.8279, 0.4732], ["H", "2i", 0.1423, 0.3637, 0.7304], ["H", "2i", 0.1635, 0.1003, 0.7533], ["H", "2i", 0.2547, 0.4128, 0.0061], ["H", "2i", 0.2478, 0.8072, 0.241], ["H", "2i", 0.2464, 0.4918, 0.7782], ["H", "2i", 0.2611, 0.9227, 0.9856], ["H", "2i", 0.3034, 0.0397, 0.5392], ["H", "2i", 0.3143, 0.1886, 0.9136], ["H", "2i", 0.3367, 0.4524, 0.6194], ["H", "2i", 0.3762, 0.4908, 0.3578], ["H", "2i", 0.3601, 0.7783, 0.9017], ["H", "2i", 0.3705, 0.0911, 0.2689], ["H", "2i", 0.4421, 0.5253, 0.1042], ["H", "2i", 0.4192, 0.0477, 0.1112], ["H", "2i", 0.4318, 0.8678, 0.631], ["H", "2i", 0.4738, 0.1853, 0.6173], ["H", "2i", 0.5034, 0.2895, 0.8157], ["N", "2i", 0.1016, 0.7941, 0.5804], ["N", "2i", 0.2368, 0.898, 0.2826]], "relaxed_in": "r²SCAN+rVV10", "starting_structure": "a measured one from the Crystallography Open Database"}, "ground_state": {"method": "r²SCAN+rVV10", "program": "dft", "energy_above_hull_meV_per_atom": 94, "magnetic_order": "none"}, "notes_on_the_results": {"notes": ["Without the coupling, neither edge is a threefold level that lies clear of the other bands, so no split-off energy is given.", "The remaining notes are on the crystal's structure and ground state.", "Its volume ends 7% smaller than in the measured structure from which it began. The calculation leaves out thermal and zero-point expansion."]}, "run_times": {"this_property": ["r²SCAN single point, 2 runs (80 atoms): 8 s (18 k-points) and 25 s (75 k-points) on 16 vCPUs (AMD EPYC).", "r²SCAN single point with band energies, 2 runs (80 atoms, 18 k-points): 15 s (bands at 52 k-points) and 39 s (bands at 78 k-points) on 16 vCPUs.", "r²SCAN+SOC single point with band energies (80 atoms, 18 k-points, with a search for the band edges over many further k-points): 29 s on 16 vCPUs (AMD EPYC).", "Together these used 31 vCPU-minutes."]}}